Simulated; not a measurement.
{"material": "amorphous Sn₇₇In₁₇Al₆ oxide", "family": "amorphous oxide semiconductors", "design": {"base": "Sn", "second": "Al", "second_percent": 6, "third": "In", "third_percent": 17, "fourth": null, "fourth_percent": 0}, "nominal_atomic_percent": {"Al": 2.08, "In": 5.89, "O": 65.34, "Sn": 26.69}, "method": "One cell of this glass, which learned potentials quenched from the melt and DFT then relaxed. One cell's values scatter about the glass's. Springs kept the hot anions from pairing. So fast a quench leaves more disorder than a real glass has, and the composition may really crystallise or unmix. VASP then calculated the cells in r²SCAN+rVV10 at one k-point, without spin. A cell counts as relaxed if no force is over 0.15 eV/Å. A learned potential proposes how the ions follow a strain or a field, and directions in which it slides are pinned. That can leave one cell's modulus a fifth too high. The moduli are Voigt's averages, an upper bound. Neighbours are counted within 1.32 times the cation's usual distance to its three nearest anions, and their means are over the cations. The mean bond length averages each kind of bond's median. The formation energy is from the elements' crystals and molecules, whose runs had their own cutoff and k-meshes, with no correction. The electrons' responses are plain r²SCAN's. The spectrum is of independent electrons on a finer mesh, with the empty bands raised by HSE06's shift. Tauc's line is fitted where α is 30,000 to 200,000 per cm, and no gap is given where it ends well below the cells' lowest transitions. The index is at 633 nm, from ε∞ in a finite field, with that spectrum's dispersion.", "check_against_measurements": {"summary": "Against measurements on dense films and bulk glasses of oxides and oxynitrides, this method's mean error, and its root-mean-square error in a change, were: density 1% low and 5% (45 cases); Young's modulus 18% low and 21% (29 cases); index 1% high and 3% (34 cases); dielectric constant κ 3% low and 37% (76 cases); Tauc gap 13% low and 23% (31 cases, and 1 with no value). Over amorphous materials of all sorts, they were 1% high and 2% for 50 bond lengths, and 1% high and 13% for 53 coordination numbers. No formation energy or thermal conductivity was compared.", "properties": {"density": {"bar": "met", "least_change_taken_as_resolved": "12%"}, "Young's modulus": {"bar": "missed, with an error in a change of 21% (23% among films), against a bar of 11% and 64% for predicting no change", "least_change_taken_as_resolved": "26%"}, "refractive index": {"bar": "missed, with an error in a change of 4.1% among films, against a bar of 3.5% and 19% for predicting no change", "least_change_taken_as_resolved": "7%"}, "dielectric constant κ": {"bar": "missed, with an error in a change of 37% (45% among films), against a bar of 15% and 90% for predicting no change", "least_change_taken_as_resolved": "57%"}, "mean bond length": {"bar": "missed, with an error in a change of 2.7% among films, against a bar of 2% and 22% for predicting no change", "least_change_taken_as_resolved": "4%"}, "mean coordination number": {"bar": "missed, with an error in a change of 13% (15% among films), against a bar of 10% and 69% for predicting no change", "least_change_taken_as_resolved": "17%"}}}, "atoms_in_the_cell": {"Al": 2, "In": 6, "O": 66, "Sn": 27}, "density_g_per_cm3": 6.474, "youngs_modulus_gpa": 129.109, "mean_coordination": 5.886, "mean_bond_length_angstrom": 2.077, "formation_energy_ev_per_atom": -1.813, "bulk_modulus_gpa": 116.73, "shear_modulus_gpa": 49.066, "failures": [], "structure_from_the_learned_potential": {"cubic_cell_side_angstrom": 10.878, "positions_angstrom": {"Al": [[9.856, 5.923, 3.048], [10.568, 9.719, 4.838]], "In": [[8.567, 1.917, 5.876], [3.523, 6.243, 6.799], [2.723, 9.598, 4.659], [6.172, 5.088, 10.168], [2.073, 1.9, 7.638], [5.825, 10.875, 5.037]], "O": [[9.074, 1.415, 7.945], [10.319, 6.354, 7.727], [10.592, 9.665, 3.041], [7.972, 7.321, 9.816], [10.498, 2.884, 5.411], [8.777, 4.059, 7.159], [0.475, 3.518, 8.101], [2.093, 0.36, 3.371], [4.976, 4.095, 3.095], [4.674, 3.847, 0.203], [3.287, 8.874, 0.388], [10.49, 5.116, 10.032], [2.557, 9.006, 8.639], [1.011, 7.914, 10.475], [0.425, 6.88, 2.704], [9.841, 0.579, 4.639], [2.401, 5.789, 0.258], [7.967, 9.922, 1.959], [3.047, 1.068, 0.577], [1.045, 10.671, 5.639], [9.701, 7.903, 0.75], [1.75, 3.39, 0.457], [10.368, 5.666, 4.723], [7.409, 4.018, 2.38], [10.349, 8.829, 8.555], [0.342, 8.15, 5.498], [8.246, 10.567, 10.155], [6.063, 1.362, 9.932], [6.373, 5.629, 8.066], [3.001, 7.579, 5.257], [4.784, 1.817, 4.306], [6.0, 9.194, 0.593], [7.084, 6.067, 0.919], [1.712, 5.278, 6.049], [4.662, 7.852, 7.503], [4.382, 6.351, 1.863], [10.835, 1.656, 2.39], [7.185, 3.362, 5.121], [7.926, 3.817, 10.153], [5.85, 9.735, 8.807], [2.403, 8.458, 2.826], [2.804, 2.828, 2.817], [4.601, 4.55, 6.134], [8.915, 9.109, 5.21], [3.702, 0.835, 8.483], [10.078, 4.56, 2.048], [6.231, 6.064, 4.618], [6.225, 7.876, 2.751], [3.917, 10.607, 6.021], [2.442, 6.103, 8.602], [4.514, 10.118, 3.182], [10.14, 2.445, 10.657], [8.184, 1.626, 1.496], [7.918, 8.883, 7.636], [7.468, 0.973, 3.966], [6.882, 0.798, 6.696], [5.579, 1.418, 1.748], [2.558, 5.156, 3.571], [2.293, 2.421, 5.626], [0.576, 10.374, 0.524], [8.08, 6.679, 6.134], [8.429, 6.943, 3.05], [1.042, 0.912, 9.246], [5.113, 6.93, 9.954], [3.031, 3.303, 8.91], [6.027, 8.927, 5.411]], "Sn": [[6.863, 4.978, 6.231], [8.88, 3.481, 1.052], [10.682, 4.675, 6.43], [3.571, 3.665, 4.632], [9.568, 7.945, 6.782], [6.439, 2.565, 3.298], [0.704, 8.572, 1.64], [7.579, 10.825, 8.341], [10.03, 7.067, 9.762], [9.215, 0.357, 2.728], [3.121, 7.373, 10.012], [3.203, 4.58, 1.666], [6.433, 7.732, 8.508], [4.21, 2.072, 10.072], [7.692, 8.033, 1.09], [0.835, 1.546, 4.429], [7.368, 7.846, 4.57], [0.953, 1.538, 0.538], [3.752, 1.036, 2.533], [1.569, 4.575, 9.682], [4.415, 8.465, 1.955], [4.164, 9.859, 7.797], [1.427, 6.628, 4.461], [9.423, 3.161, 8.901], [6.162, 5.725, 2.659], [0.925, 9.812, 9.475], [6.829, 0.219, 0.575]]}}, "structure_relaxed_by_dft": {"cubic_cell_side_angstrom": 10.868, "positions_angstrom": {"Al": [[9.843, 5.921, 3.047], [10.561, 9.714, 4.837]], "In": [[8.553, 1.907, 5.876], [3.527, 6.23, 6.787], [2.72, 9.578, 4.653], [6.167, 5.088, 10.164], [2.071, 1.889, 7.625], [5.813, 10.868, 5.032]], "O": [[9.058, 1.411, 7.947], [10.308, 6.347, 7.719], [10.585, 9.662, 3.038], [7.96, 7.282, 9.796], [10.481, 2.888, 5.397], [8.762, 4.057, 7.157], [0.471, 3.505, 8.089], [2.095, 0.359, 3.373], [4.976, 4.095, 3.097], [4.668, 3.838, 0.215], [3.3, 8.879, 0.359], [10.474, 5.106, 10.021], [2.544, 8.992, 8.609], [1.01, 7.901, 10.467], [0.426, 6.88, 2.711], [9.831, 0.579, 4.643], [2.401, 5.785, 0.257], [7.959, 9.907, 1.978], [3.05, 1.062, 0.572], [1.046, 10.669, 5.643], [9.682, 7.885, 0.75], [1.742, 3.384, 0.45], [10.347, 5.666, 4.724], [7.41, 4.02, 2.381], [10.333, 8.831, 8.547], [0.357, 8.149, 5.501], [8.242, 10.541, 10.159], [6.075, 1.371, 9.914], [6.35, 5.61, 8.054], [3.018, 7.558, 5.226], [4.779, 1.817, 4.304], [5.995, 9.188, 0.593], [7.078, 6.067, 0.925], [1.711, 5.266, 6.044], [4.657, 7.842, 7.489], [4.38, 6.342, 1.856], [10.824, 1.654, 2.387], [7.185, 3.363, 5.115], [7.916, 3.817, 10.142], [5.841, 9.724, 8.81], [2.408, 8.467, 2.792], [2.802, 2.822, 2.805], [4.602, 4.524, 6.133], [8.912, 9.096, 5.2], [3.702, 0.83, 8.48], [10.079, 4.566, 2.035], [6.224, 6.061, 4.625], [6.209, 7.87, 2.759], [3.908, 10.594, 6.011], [2.433, 6.097, 8.581], [4.521, 10.11, 3.173], [10.124, 2.431, 10.647], [8.178, 1.628, 1.498], [7.915, 8.886, 7.637], [7.461, 0.975, 3.963], [6.859, 0.805, 6.694], [5.579, 1.427, 1.746], [2.544, 5.145, 3.564], [2.285, 2.428, 5.618], [0.571, 10.361, 0.522], [8.069, 6.677, 6.141], [8.418, 6.945, 3.053], [1.037, 0.908, 9.23], [5.109, 6.923, 9.942], [3.033, 3.3, 8.899], [6.021, 8.92, 5.417]], "Sn": [[6.864, 4.974, 6.231], [8.873, 3.483, 1.049], [10.672, 4.666, 6.426], [3.572, 3.657, 4.626], [9.56, 7.945, 6.782], [6.436, 2.569, 3.296], [0.692, 8.563, 1.634], [7.558, 10.825, 8.347], [10.014, 7.054, 9.749], [9.204, 0.36, 2.734], [3.119, 7.361, 9.993], [3.198, 4.575, 1.663], [6.429, 7.723, 8.493], [4.212, 2.073, 10.056], [7.684, 8.031, 1.097], [0.832, 1.55, 4.419], [7.358, 7.843, 4.572], [0.952, 1.533, 0.534], [3.751, 1.032, 2.527], [1.568, 4.57, 9.667], [4.409, 8.458, 1.941], [4.158, 9.847, 7.789], [1.422, 6.615, 4.464], [9.414, 3.159, 8.895], [6.158, 5.725, 2.664], [0.928, 9.8, 9.463], [6.823, 0.224, 0.581]]}}, "run_times": ["melt and quench on the learned potential PET-MAD-S 1.6 (with VASP's single points, to correct its pressure), 6 runs (101 atoms): 2,136 to 3,589 s each on 16 vCPUs (AMD EPYC, Intel Xeon).", "r²SCAN+rVV10 relaxation in VASP, 6 runs (101 atoms): 469 to 1,799 s each on 16 vCPUs (AMD EPYC, Intel Xeon).", "r²SCAN response to a field in VASP, 4 runs (101 atoms): 1,415 to 3,680 s each on 16 vCPUs (AMD EPYC, Intel Xeon).", "r²SCAN+rVV10 force constants in VASP, 4 runs (101 atoms): 726 to 1,604 s each on 16 vCPUs (AMD EPYC, Intel Xeon).", "r²SCAN+rVV10 elastic constants in VASP, 6 runs (101 atoms): 920 to 2,456 s each on 16 vCPUs (AMD EPYC, Intel Xeon).", "HSE06 levels in VASP, 4 runs (101 atoms): 190 to 462 s each on 16 vCPUs (AMD EPYC, Intel Xeon).", "r²SCAN optical spectrum in VASP, 4 runs (101 atoms): 941 to 1,936 s each on 16 vCPUs (AMD EPYC, Intel Xeon).", "r²SCAN response to a field in VASP (again, by damped steps, as the Born charges had missed their sum rule) (101 atoms): 3,500 s on 16 vCPUs (AMD EPYC)."]}